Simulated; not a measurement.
{"formula": "Yb2O2S", "space_group": "P-3m1", "property": "relaxed structure and formation energy", "method": {"name": "r²SCAN", "program": "our DFT code", "known_error": "On oxides and halides in our tests, it missed measured formation enthalpies by 0.07 eV per atom and volumes by 1% on average."}, "notes": ["The values with spin–orbit coupling rest on a further run, with no atom moved and the spins started along c. All the others leave it out. In our tests on six compounds, our DFT code and VASP differed by 0.01 eV per atom on average in the coupling's effect on the formation energy.", "The hull is built from a list of measured and predicted phases of these elements, in the same method. Most of those were relaxed by a learned potential and then loosely by DFT, which in a few left the potential's cell as it was.", "The formation energy is relative to fcc Yb, O₂ molecules and orthorhombic S₈.", "Our list of phases has no other structure of this formula, so none was compared.", "r²SCAN binds trivalent Yb too weakly, by about 0.6 eV for each Yb atom beyond its usual error, and divalent YbCl₂ by 0.4, in our tests against measurement. It also puts Yb's filled 4f levels too high, which narrows the gap of a compound of divalent Yb or closes it.", "Its gap is called direct or indirect in the zone of the magnetic cell, which is twice as large as the crystal's primitive cell and folds its bands.", "Its two gaps alone don't show whether spin–orbit coupling has inverted the bands.", "Beside the open 4f shell of trivalent Ce, Eu or Yb, the gap in r²SCAN usually opens at the 4f levels, and was 4 to 8 times too narrow in our tests on five oxides.", "r²SCAN can choose the wrong magnetic order, or give one to a crystal that really has none."], "caution": "Some of these results are doubtful; see the notes after them.", "structure": {"cell": {"a": 3.726, "c": 6.475}, "sites": [["Yb", "2d", "1/3", "2/3", 0.2822], ["O", "2d", "1/3", "2/3", 0.6296], ["S", "1a", 0, 0, 0]], "relaxed_in": "r²SCAN", "before_relaxation": {"source": "a calculated one from the Materials Project", "space_group": "P-3m1", "cell": {"a": 3.81, "c": 6.906}, "sites": [["Yb", "2d", "1/3", "2/3", 0.3041], ["O", "2d", "1/3", "2/3", 0.6334], ["S", "1a", 0, 0, 0]]}}, "values": {"formation_energy_eV_per_atom": -3.077, "energy_above_hull_meV_per_atom": 0, "cohesive_energy_eV_per_atom": 5.61, "band_gap_eV": 0.07, "gap_is_direct": false, "least_direct_gap_eV": 0.08, "density_g_per_cm3": 8.75, "volume_Å3_per_atom": 15.57, "magnetic_order": "antiferromagnetic", "kind_of_order_is_decided_in_this_method": false, "net_moment_μB_per_formula_unit": 0.0, "formation_energy_with_spin_orbit_eV_per_atom": -3.125, "band_gap_with_spin_orbit_eV": 0.11, "dimensions_of_bonding": 3, "is_polar": false, "nearest_neighbours_Å": {"Yb–O": 2.23, "Yb–S": 2.82}, "neighbours": {"Yb": "4 O (3 at 2.23 and 1 at 2.25 Å) and 3 S at 2.82 Å", "O": "4 Yb (3 at 2.23 and 1 at 2.25 Å)", "S": "6 Yb at 2.82 Å"}, "shortest_distances_of_other_pairs_Å": {"Yb–Yb": 3.55}, "lowest_mixture_of_other_formulas": [{"formula": "Yb2O3", "space_group": "Ia-3", "share_of_atoms": 0.615, "formation_energy_eV_per_atom": -3.469, "structure_is_from": "the Materials Project"}, {"formula": "Yb8S11", "space_group": "Cmcm", "share_of_atoms": 0.292, "formation_energy_eV_per_atom": -2.197, "structure_is_by_analogy": true}, {"formula": "YbOS", "space_group": "Cmce", "share_of_atoms": 0.092, "formation_energy_eV_per_atom": -2.542, "structure_is_by_analogy": true}], "energy_above_that_mixture_meV_per_atom": -65}, "measured": ["Measured: density 8.69 g/cm³ (X-ray)."], "notes_on_the_results": {"notes": ["DFT reaches this structure both by itself and after a learned potential has taken the relaxation's first steps. No distortion of lower symmetry was looked for, except any that an order of spins or orbitals brings, so the crystal may be unstable against one.", "Through its 4 O and 3 S, Yb shares edges with 12 Yb, and corners with 3 Yb.", "The relaxed crystal is itself among the listed phases, one from the Materials Project, and the Materials Project or the COD lists a sample in its space group.", "The magnetic order is undecided, since the lowest states are too close to rank with confidence."]}, "run_times": {"relaxation_and_ground_state": ["Our DFT code, r²SCAN single point, 8 runs: from 8 s (5 atoms, 648 k-points, light settings) to 51 s (5 atoms, 1,352 k-points, spin-polarised) on 4 vCPUs (AMD EPYC), summing to 3.5 min.", "Our DFT code, r²SCAN single point, 5 runs (10 atoms, spin-polarised): from 20 s (676 k-points) to 34 s (324 k-points, light settings) on 16 vCPUs (AMD EPYC), summing to 2.3 min.", "Our DFT code, r²SCAN relaxation, 2 runs (spin-polarised): 43 s (5 atoms, 576 k-points, 7 steps) and 49 s (10 atoms, 676 k-points, 5 steps) on 16 vCPUs (AMD EPYC).", "Our DFT code, r²SCAN relaxation, 2 runs (5 atoms, spin-polarised): 18 s (243 k-points, 2 steps) and 46 s (196 k-points, 5 steps) on 4 vCPUs (AMD EPYC).", "Our DFT code, r²SCAN single point with band energies, 2 runs (10 atoms, 676 k-points, spin-polarised): 18 s (bands at 19 k-points) and 23 s (bands at 165 k-points) on 16 vCPUs (AMD EPYC).", "Our DFT code, r²SCAN single point with band energies (10 atoms, 225 k-points, bands at 11 k-points, spin-polarised): 29 s on 4 vCPUs (AMD EPYC).", "Our DFT code, r²SCAN+SOC single point with band energies, 2 runs (10 atoms, 225 k-points): 72 s (bands at 11 k-points) and 1.9 min (with a search for the band edges over many further k-points) on 16 vCPUs (AMD EPYC).", "Together these used 2.4 vCPU-hours."]}}